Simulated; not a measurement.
{"formula": "CaSi2O5", "space_group": "P-1", "property": "point defect", "of": {"defect": "La on Ca's site", "site": ["Ca", "2i", 0.113, 0.5291, 0.2134]}, "method": {"name": "HSE06 supercell at one k-point, with the atoms held where r²SCAN left them after a search in PBEsol, and corrected for its size", "program": "VASP 6.6.1, with our DFT code for the band gap and the permittivities, and pydefect 0.10.1 for the correction"}, "notes": ["Charges from +1 to −1 were calculated, in a supercell of 128 atoms whose images lie 10.4 Å apart. There, at one mean-value k-point, away from Γ, VASP relaxed twelve defect structures with PBEsol, and then, with r²SCAN, the best at each charge that the defect held. A relaxation stops, often at its first step in the second functional, once it is predicted to gain under 4 meV more in the first or 8 meV in the second, and that gain is counted. One that runs out of steps may have up to 50 meV left. The size correction (after Kumagai and Oba) uses a static permittivity of 8.5 to 10.2 by axis. Of two sites it is on the one that is lowest at a charge of +1, by 0.11 eV in PBEsol. Its other charges were started only there, and on another site its levels may differ.", "This La has its usual valence at a charge of +1, so at −1 the last electrons may be trapped on the host's atoms beside it. Only the nearest neighbours are listed, so longer bonds may be left out.", "The remaining notes are on the crystal's structure and ground state.", "The measured crystal that matches it was made under high pressure, and may be only metastable at normal pressure.", "The gap in r²SCAN is typically 20 to 30% too narrow, by our tests."], "caution": "Some of these results are doubtful; see the notes after them.", "values": {"host_band_gap_eV": 6.94, "stable_charges": null, "transition_levels": [{"charges": "+1/-1", "above_valence_band_eV": null, "below_conduction_band_eV": null}]}, "structure": {"cell": {"a": 6.52, "b": 7.243, "c": 7.55, "alpha": 69.52, "beta": 81.62, "gamma": 84.79}, "sites": [["Ca", "2i", 0.113, 0.5291, 0.2134], ["Ca", "2i", 0.318, 0.9587, 0.3202], ["Si", "1a", 0, 0, 0], ["Si", "1h", 0.5, 0.5, 0.5], ["Si", "2i", 0.1581, 0.1841, 0.5785], ["Si", "2i", 0.3, 0.7468, 0.778], ["Si", "2i", 0.3739, 0.3015, 0.93], ["O", "2i", 0.025, 0.8477, 0.2417], ["O", "2i", 0.0696, 0.199, 0.387], ["O", "2i", 0.1204, 0.8054, 0.9339], ["O", "2i", 0.2167, 0.496, 0.9002], ["O", "2i", 0.2496, 0.3998, 0.5386], ["O", "2i", 0.2537, 0.1002, 0.9853], ["O", "2i", 0.3263, 0.9985, 0.6338], ["O", "2i", 0.3846, 0.6893, 0.5809], ["O", "2i", 0.4499, 0.6573, 0.2554], ["O", "2i", 0.4779, 0.2761, 0.1231]], "relaxed_in": "r²SCAN", "starting_structure": "a measured one from the Crystallography Open Database"}, "ground_state": {"method": "r²SCAN", "program": "our DFT code", "energy_above_hull_meV_per_atom": 62, "magnetic_order": "none"}, "notes_on_the_results": {"notes": ["VASP then ran HSE06 on three of the defect's structures and on the perfect cell, with the atoms held. Those are the states that were stable in r²SCAN or might become so, with any other spin that lay lowest in PBEsol but that neither of the two could hold, and the hybrid hasn't tested any other charge. The valence-band top is the perfect cell's highest level, moved by r²SCAN's step from its k-point to the true top, and the gap of 6.9 eV is HSE06's by our DFT code.", "The study in r²SCAN has these doubts. At a charge of 0 the electron settles on La, whose empty 4f levels r²SCAN puts too low, so that charge's energy and levels aren't settled. Whether a charge more negative than 0 is stable isn't known, since that turns on an energy that this method can't give. The hybrid ran only on its structures, so a level beside a charge of 0 isn't settled here either.", "As the Fermi level rises through the gap, the defect's charge seems to go from +1 to −1. (+1/−1) isn't settled: at a charge of 0, the study in r²SCAN, with self-interaction taken out, traps its electron, and the hybrid binds it less than that study does, and by under 0.6 eV if at all, on a structure from that study. Whatever that state's energy, the charges +1 and −1 cross 5.89 eV above the valence-band top and 1.04 eV below the conduction-band bottom, so the donor level is at least that deep. The charge of −1 may not be stable at all, since the state at a charge of 0 may lie lower.", "Counting from the valence-band top, the study from r²SCAN's energies, in the same gap, has (+1/0) at 5.13 eV; (0/−1) unsettled at 6.69 eV. That study's energy at a charge of 0 isn't plain r²SCAN's, whose self-interaction tends to spread a carrier. The trapped electron's energy is taken from its orbital, as calculated in the same structure without that carrier. Not all of that study's levels are settled.", "At a charge of +1, it has 8 O at 2.34 to 2.85 Å, where Ca had 8 O at 2.31 to 2.92 Å. At a charge of −1, it has 7 O at 2.25 to 2.74 Å, where Ca had 7 O at 2.31 to 2.56 Å, and lies 0.3 Å off the site, and one O atom has moved 1.1 Å off its site.", "With self-interaction taken out, the study in r²SCAN traps an electron 1.81 eV from the conduction-band bottom, at a charge of 0. Methods can differ by half an eV or more on such a carrier, even on one structure.", "Where La has a partly filled d or f shell, its levels are less sure, since its structures and spins come from semilocal functionals, and a hybrid too can misplace such a shell. At a charge of −1 the extra electrons spread widely from each of the search's usual starting structures that settled in PBEsol, whose conduction band lies too low. So four distorted starting structures were relaxed again at a k-point where that band lies 0.72 eV higher. The lowest structure that kept those electrons localised was relaxed in r²SCAN at the usual k-point, and kept them there too.", "These further numbers aren't settled. A state at a charge of 0 isn't counted, since a carrier is bound less than in r²SCAN with its self-interaction taken out. If it is counted, then by HSE06's own states, at +1, 0 and −1, the metastable (+1/0) lies 0.07 eV below the conduction-band bottom.", "HSE06 often makes so wide a gap too narrow, by a few tenths of an eV or, in the widest, by over 2 eV, so levels may lie further from one edge or both than is given, and one just inside the true gap may be missed.", "Another form of this crystal is 1 meV per atom lower, so this one may be unstable to a distortion that this supercell can't hold."], "on_the_method": {"known_error": "Twenty donors' levels were 0.13 eV from measured ones on average, but the eight deeper than 0.1 eV were 0.3 off and the worst 1.2."}}, "run_times": {"this_property": ["Our DFT code, r²SCAN single point (32 atoms, 36 k-points): 7 s on 16 vCPUs (AMD EPYC).", "Our DFT code, HSE06 single point with band energies (32 atoms, 18 k-points, bands at 2 k-points): 1.8 min on 16 vCPUs (AMD EPYC).", "Our DFT code, r²SCAN single point with band energies (32 atoms, 60 k-points, bands at 4 k-points): 11 s on 16 vCPUs (AMD EPYC).", "Our DFT code, r²SCAN DFPT Γ-point phonons, permittivity and Born charges with their ground state (32 atoms, 36 k-points, further k-points of its own for the field's response): 86 s on 16 vCPUs (AMD EPYC).", "pydefect, finite-size charge corrections, 20 runs: 2 to 4 s each on 4 vCPUs (AMD EPYC), summing to 56 s.", "Its runs, timed or not, include those on the perfect crystal, and the semilocal search for the defect's structures."]}}